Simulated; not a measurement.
{"formula": "CrSbPoO6", "space_group": "P-31c", "property": "magnetic ground state among collinear orders", "method": {"name": "r²SCAN+U (U = 1 eV on Cr)", "program": "dft", "known_error": "On oxides and halides with a U in our tests, it told rightly whether a magnet has a net moment or is an antiferromagnet in 158 of 184, missed measured ordered moments by 0.3 μB on average, and gave an order to 10 of 11 that really have none."}, "notes": ["The moments are spins alone, and a site's is that within a sphere whose radius is about 0.4 of its atom's shortest bond.", "The values with spin–orbit coupling rest on a further run, with no atom moved and the spins started along c. All the others leave it out.", "Nearly all the compounds of Po from which the hull is built are copies of like elements' compounds, so a missing competing phase is likelier than usual.", "Without spin–orbit coupling, the gap in r²SCAN+U of a compound of Pb, Bi or Po can be far wider than the real one, as it is in PbTe and Bi₂Te₃.", "With spin–orbit coupling a gap in r²SCAN+U is usually too narrow, so it needn't be nearer the real one than the gap without."], "caution": "Some of these results are doubtful; see the notes after them.", "structure": {"cell": {"a": 5.188, "c": 9.496}, "sites": [["Cr", "2c", "1/3", "2/3", 0.25], ["Sb", "2d", "2/3", "1/3", 0.25], ["Po", "2b", 0, 0, 0], ["O", "12i", -0.0002, 0.3577, 0.1366]], "relaxed_in": "r²SCAN+U (U = 1 eV on Cr)", "starting_structure": "a guess, made by putting other elements into another crystal's structure, with its cell estimated from like compounds, by learned potentials and a fit to DFT's volumes"}, "values": {"magnetic_order": "antiferromagnetic", "kind_of_order_is_decided_in_this_method": true, "net_moment_μB_per_formula_unit": 0.0, "site_moments_μB": {"Cr": [2.42, -2.42]}, "with_spin_orbit": {"sizes_of_spin_moments_μB": {"Cr": 2.42}}, "without_it_on_the_same_k_points": {"sizes_of_spin_moments_μB": {"Cr": 2.42}}, "list_of_orders": [{"order": "the ground state's order (spins opposed in 2/3 of the Cr–Cr pairs at 5.19 Å and 1/3 at 5.61 Å)", "energy_meV_per_magnetic_atom": -4.7}, {"order": "spins opposed in 2/3 of the Cr–Cr pairs at 5.19 Å and half at 5.61 Å", "energy_meV_per_magnetic_atom": -4.6}, {"order": "spins opposed in 2/3 of the Cr–Cr pairs at 5.19 Å and 2/3 at 5.61 Å", "energy_meV_per_magnetic_atom": -4.4}, {"order": "spins opposed in none of the Cr–Cr pairs at 5.19 Å and all at 5.61 Å", "energy_meV_per_magnetic_atom": -0.9}, {"order": "parallel spins", "energy_meV_per_magnetic_atom": 0}]}, "ground_state": {"method": "r²SCAN+U", "program": "dft", "energy_above_hull_meV_per_atom": 17}, "notes_on_the_results": {"notes": ["By their coarse meshes of k-points, the list's energies can be several meV off.", "Spins are opposed in 2/3 of the Cr–Cr pairs at 5.19 Å and in 1/3 at 5.61 Å. The spins form (100) layers 1.5 to 3.0 Å apart, two up and two down.", "This is the lowest state found from seven collinear starts. The list's distances and energies, per Cr, are from rougher runs with fewer k-points, on the structure relaxed from parallel spins. With the full k-points, and relaxed only where that promised a gain, this state lies 4.8 meV per Cr below parallel spins. Relaxing this order promised next to no gain, so its structure is the one to which the parallel start relaxed. The list leaves out further states, from −0.4 up.", "The ground state's band edges weren't searched for again with spin–orbit coupling, so its gap with that may be too wide."]}}